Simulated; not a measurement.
{"property": "adsorption energy", "adsorbate": "SiH2I2", "adsorbate_name": "diiodosilane", "adsorbate_formula": "H2I2Si", "surface": "a free monolayer of WSe₂", "series": ["Adsorption of the disubstituted silanes, SiH2X2, on a free monolayer of WSe₂, changing the group X", "Adsorption of SiH2I2 on layered materials, changing the material"], "definition": "The energy of the slab with one adsorbate, less those of the relaxed clean slab and the free adsorbate, so that a negative one means binding. It has no zero-point, thermal or spin–orbit term.", "method": "Plane-wave PAW DFT, with a dipole correction and Gaussian smearing of 0.01 eV, extrapolated to none. r²SCAN+rVV10 relaxed the slabs at a cutoff of 570 eV with a shifted 2×2 mesh. rev-vdW-DF2, RPBE-D3, HSE06-D3 and ωB97M-V are self-consistent single points on those structures, at 510 eV (570 for ωB97M-V). D3 is the dftd3 library's, with zero damping for RPBE and Becke–Johnson damping for HSE06. The free adsorbate is in a box, at Γ. The DFT code's cutoffs are the middle of a smooth edge, and its single points have its search for lower electronic states. The slab's runs have no spin, and that with the adsorbate was tested for a magnetic state.", "slab": "The sheet has the bulk crystal's lattice, and one atom is held so that it can't drift. Its cell has 32 Se and 16 W, and one adsorbate on one side, which is 0.66 per nm².", "search": "The learned potential PET-MAD with D3 proposed poses from 80 starts and 48 further moves. DFT took a few steps in 10 trials, and went on to relax 3. The search was for the whole molecule, and didn't look for its reactions, whose products may lie much lower. Starts were put in contact, so a barrier may lie between the gas and a structure here.", "known_errors": "Against 9 measured energies of hydrocarbons, N₂ and CO on graphite or graphene, r²SCAN+rVV10 passed our check. It missed them by 0.01 eV on average (3% of their mean), and changes between like cases by 0.02 eV (7%). The other methods' errors in the energies were 6% in rev-vdW-DF2 and 6% in RPBE-D3. None of those adsorbates had I or Si, so this case counts as unchecked. In 76 adsorptions of molecules on silicon and, less often, its oxide and nitride, mostly weak ones, the mean differences from our values corrected to CCSD(T) were 8% (0.05 eV) for r²SCAN+rVV10, 10% for rev-vdW-DF2, 12% for ωB97M-V, 15% for RPBE-D3 and 17% for HSE06-D3. In 70 random cases, two searches that were at least as thorough as this one differed by over 0.05 eV in five (by up to 1.2 eV, or about 50%), and in a sixth only one of them found a minimum with the molecule whole. So a lower structure is missed in a few per cent or more. In 25 cases, 1.3 to 2 times the area moved the energy by 0.02 eV on average (1%), and 0.19 at most. In 27 cases on nine crystalline faces, a slab half as thick again moved it by 0.01 eV on average (1%) and 0.08 at most, but on rutile TiO₂(110) the thickness moved it by up to 0.3 eV (12%).", "adsorption_energy_eV": {"r²SCAN+rVV10": -0.43, "rev-vdW-DF2": -0.41, "RPBE-D3": -0.56, "HSE06-D3": -0.85, "ωB97M-V": -0.55}, "agreement": "The 5 functionals agree on the sign. They span 0.44 eV, or 102% of r²SCAN+rVV10's value.", "in_r²SCAN+rVV10": {"geometry": {"about": "A bond here is a distance within 0.4 Å of the sum of two covalent radii, or 0.3 Å with H.", "binding": "No atom of it is within bonding distance of the surface, and it has no ordinary hydrogen bond.", "pair_that_comes_nearest_to_a_bond_ang": {"adsorbate I to surface Se": 4.0}, "height_of_its_lowest_I_over_the_outermost_Se_ang": 3.61, "its_most_changed_bonds_free_and_adsorbed_ang": {"I–Si": [[2.435, 2.438], [2.435, 2.438]], "Si–H": [[1.475, 1.478], [1.475, 1.476]]}, "largest_move_in_the_slab_but_for_H_ang": {"Se": 0.01}, "shortest_distance_to_its_periodic_images_ang": 9.17}, "parts_of_the_energy_eV": {"straining_the_slab": 0.0, "straining_the_adsorbate": 0.0, "joining_the_two_in_those_shapes": -0.43}, "rVV10's_term_within_the_whole_eV": -0.33, "bader_charges_e": {"net_on_the_adsorbate's_atoms": 0.02}, "dipole_of_the_free_adsorbate_debye": 0.78, "shift_of_the_vacuum_level_on_adsorption_eV": -0.08, "vibrations": {"about": "Harmonic and unscaled. The slab is fixed. Modes against the surface are rough, and those under 100 cm⁻¹ aren't listed.", "free_per_cm": [2261, 2242, 929, 792, 664, 497, 395, 326], "adsorbed_per_cm": [2256, 2228, 919, 780, 659, 493, 390, 325], "change_of_zero_point_energy_on_adsorption_eV": 0.01}, "structure": {"about": "In Å, from the slab's nearest atom, with z along the outward normal.", "cell_ang": [[13.2, 0.0, 0.0], [-6.6, 11.431, 0.0], [0.0, 0.0, 24.0]], "adsorbate": ["Si 1.65 -0.37 3.81", "H 1.65 0.28 5.13", "H 1.65 0.62 2.71", "I -0.37 -1.72 3.62", "I 3.66 -1.73 3.61"], "nearest_atoms_of_the_slab": ["Se 0.00 0.00 0.00", "Se 3.30 0.00 0.00", "Se 1.65 2.85 0.00", "Se -1.65 -2.86 0.00", "Se 4.95 -2.86 0.00", "Se 1.65 -2.86 0.01", "W 1.65 0.95 -1.67", "Se -1.65 2.85 0.00", "Se 4.95 2.85 0.00", "Se -3.30 0.00 0.00"]}}, "orbital_levels_from_the_vacuum_eV": {"about": "A thin slab's edges differ from a thick crystal's, and may be those of either face. An empty level within 1.2 eV of the vacuum is left out.", "r²SCAN+rVV10": {"clean_slab_over_the_whole_zone": {"highest_filled": -5.35, "lowest_empty": -3.65}, "free_adsorbate": {"highest_filled": -6.93, "lowest_empty": -2.03}, "clean_slab_on_the_mesh": {"highest_filled": -5.4, "lowest_empty": -3.58}, "with_the_adsorbate_on_the_mesh": {"highest_filled": -5.33, "lowest_empty": -3.5, "shares_of_those_on_the_adsorbate": [0.0, 0.0]}}, "HSE06": {"clean_slab_over_the_whole_zone": {"highest_filled": -5.48, "lowest_empty": -3.44}, "free_adsorbate": {"highest_filled": -7.38, "lowest_empty": -1.9}, "clean_slab_on_the_mesh": {"highest_filled": -5.54, "lowest_empty": -3.36}, "with_the_adsorbate_on_the_mesh": {"highest_filled": -5.48, "lowest_empty": -3.3, "shares_of_those_on_the_adsorbate": [0.0, 0.0]}}}, "runs_below": "They are those on the slab with its adsorbate, and any that ran out of memory. The references' had like inputs, and are left out with their warnings. The first steps were stopped after six on purpose, which the DFT code can call a failure.", "run_times": ["search for poses with the learned potential PET-MAD-S 1.6.0 and D3 (53 atoms): 358 s on 16 vCPUs (AMD EPYC).", "r²SCAN+rVV10 first steps from several poses in the DFT code, 3 runs (53 atoms): 1,235 to 1,959 s each on 8 vCPUs (Intel Xeon).", "r²SCAN+rVV10 relaxation (53 atoms): 170 s on 8 vCPUs (Intel Xeon).", "r²SCAN+rVV10 forces at displaced structures, for vibrations, in the DFT code (53 atoms): 5,151 s on 8 vCPUs (Intel Xeon).", "r²SCAN+rVV10 single point, 2 runs (53 atoms): 478 to 696 s each on 16 vCPUs (Intel Xeon).", "rev-vdW-DF2 and RPBE single points (53 atoms): 64 s on 8 vCPUs (AMD EPYC).", "run in the DFT code that needed more memory, 2 runs: 566 to 892 s each on 8 vCPUs (AMD EPYC, Intel Xeon).", "HSE06 single point (53 atoms): 1,165 s on 16 vCPUs (Intel Xeon).", "ωB97M-V single point (53 atoms): 7,032 s on 16 vCPUs (Intel Xeon)."]}